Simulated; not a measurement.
{"formula": "Y4Mg3In", "space_group": "R-3m", "property": "Bader charges", "method": {"name": "r²SCAN, with Bader's analysis of the density", "program": "our DFT code", "known_error": "In our tests on over 100 crystals, our DFT code's and VASP's mean charges of an element differed by 0.01 e in the median, and by about 0.3 e at most, in perchlorates, where our DFT code's match a calculation with all the electrons."}, "notes": ["Sites are numbered by element in the order of the structure's list, and are given only where an element's atoms differ by 0.05 e or more.", "A Bader charge is not an oxidation state: in a salt it's usually smaller, and in an alloy it also counts how the atoms share the space.", "Our own script averages the atoms' charges, and gives any maximum of the density on a bond between two like atoms of a non-metal or metalloid to those atoms.", "Electrons between the atoms, as in an electride, count as an atom's unless the density has a maximum there."], "values": {"mean_charges_e": {"Y": 1.15, "Mg": -0.73, "In": -2.42}, "charges_of_unlike_sites_e": {"Y1": 1.23, "Y2": 1.08, "Mg1": -0.77, "Mg2": -0.71}, "mean_basin_volumes_Å3": {"Y": 22.0, "Mg": 28.4, "In": 44.9}}, "structure": {"cell": {"a": 5.357, "c": 26.298}, "sites": [["Y", "6c", 0, 0, 0.1257], ["Y", "6c", 0, 0, 0.3759], ["Mg", "3a", 0, 0, 0], ["Mg", "6c", 0, 0, 0.2532], ["In", "3b", 0, 0, 0.5]], "relaxed_in": "r²SCAN", "starting_structure": "a calculated one from the Alexandria database"}, "ground_state": {"method": "r²SCAN", "program": "our DFT code", "energy_above_hull_meV_per_atom": 0, "magnetic_order": "none"}, "run_times": {"this_property": ["Our DFT code, r²SCAN single point with Bader charges (8 atoms, 500 k-points): 17 s on 4 vCPUs (AMD EPYC)."]}}